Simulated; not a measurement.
{"formula": "Ag3VO4", "space_group": "C2/c", "property": "relaxed structure and ground state", "method": {"name": "BLYP", "program": "dft", "in_general": "The crystal is relaxed with density functional theory in a plane-wave PAW code, using BLYP, a GGA functional, with spin. DFT starts from a learned potential's guess (PET-MAD or PET-OMat) where that lies near the starting structure, and from the starting structure too where the guess goes far. A few collinear magnetic orders are tried wherever a moment survives, and the relaxation keeps the starting symmetry unless such an order lowers it. All this is at 0 K, for perfectly ordered crystals, without zero-point energy, spin–orbit coupling, a Hubbard U or long-range dispersion forces."}, "values": {"volume_Å3_per_atom": 16.79, "density_g_per_cm3": 5.42, "formation_energy_eV_per_atom": -1.271, "band_gap_eV": 1.26, "least_direct_gap_eV": 1.43, "magnetic_order": "none"}, "structure": {"cell": {"a": 11.277, "b": 5.211, "c": 10.41, "beta": 118.58}, "sites": [["Ag", "4a", 0, 0, 0], ["Ag", "8f", 0.2467, 0.4643, 0.1026], ["V", "4e", 0, 0.5685, 0.25], ["O", "8f", 0.0993, 0.3731, 0.3953], ["O", "8f", 0.1036, 0.2369, 0.7031]], "relaxed_in": "BLYP", "starting_structure": "a measured one from the Crystallography Open Database", "before_relaxation": {"space_group": "C2/c", "cell": {"a": 10.177, "b": 4.979, "c": 10.215, "beta": 115.69}, "sites": [["Ag", "4a", 0, 0, 0], ["Ag", "8f", 0.2398, 0.4592, 0.0977], ["V", "4e", 0, 0.5362, 0.25], ["O", "8f", 0.0936, 0.3343, 0.3973], ["O", "8f", 0.1185, 0.2639, 0.7107]]}}, "measured": ["Measured at 100 K: a = 10.177 Å, b = 4.979 Å, c = 10.215 Å and β = 115.69° (Cloet et al., Chemistry of Materials, 2012; COD 4001677). The relaxed volume is 15.2% larger. In the measured cell, the relaxed fractional coordinates put every atom within 0.21 Å of its measured place. One Ag atom's nearest neighbours in the measured crystal include O at 2.38 Å, and in the relaxed one those two lie 2.72 Å apart."], "notes_on_the_results": {"notes": ["Relaxed Ag₃VO₄: space group C2/c, 16 atoms in the primitive cell, 16.79 Å³ per atom, 5.42 g/cm³", "Neighbours: Ag1 has 4 O (2 at 2.24 and 2 at 2.72 Å, the nearest two 180° apart) [AgO₄ square, uneven bonds, angles 82 to 98°]. Ag2 has 4 O (2 at 2.17 to 2.18 and 2 at 2.74 to 2.78 Å, the nearest two 173° apart) and 1 Ag at 3.12 Å [AgO₄, with angles of 81 to 173°]. V has 4 O (2 at 1.72 and 2 at 1.78 Å) [VO₄ tetrahedron]. O1 has 1 V at 1.72 Å and 3 Ag (1 at 2.17, 1 at 2.72 and 1 at 2.74 Å). O2 has 1 V at 1.78 Å and 3 Ag (1 at 2.18, 1 at 2.24 and 1 at 2.78 Å). The shortest Ag–V distance is 3.25 Å.", "Formation energy: −1.271 eV per atom, from fcc Ag (space group Fm-3m), bcc V (space group Im-3m) and O₂ molecules.", "Magnetism: no moments survive from a start with parallel spins.", "Band gap (BLYP): 1.26 eV, indirect, from a point near k = (0, 0.53, 0) to Γ. The least direct gap is 1.43 eV, at Γ. Here k is in the reciprocal axes of the conventional cell."]}, "run_times": {"this_calculation": ["BLYP single point, 2 runs (16 atoms): 15 s (50 k-points, spin-polarised) and 15 s (144 k-points) on 4 vCPUs (Intel Xeon).", "BLYP relaxation, 2 runs (16 atoms, 50 k-points): 13 s (2 steps) and 36 s (10 steps) on 4 vCPUs (Intel Xeon).", "BLYP single point with band energies (16 atoms, 50 k-points, bands at 89 k-points): 6 s on 16 vCPUs (AMD EPYC).", "BLYP single point with band energies (16 atoms, 50 k-points, bands at 14 k-points): 24 s on 4 vCPUs (Intel Xeon).", "Together these used 8.5 vCPU-minutes."]}}